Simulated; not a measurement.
{"formula": "ScNi2Ga", "space_group": "Fm-3m", "property": "electron–phonon coupling and superconductivity", "method": {"name": "Harmonic phonons and their coupling to the electrons by linear response in r²SCAN, without spin–orbit coupling, and then the isotropic Eliashberg equations, with an assumed μ* of 0.13, the conventional value (arXiv:cond-mat/9604124), which we take at the phonons' root mean square energy", "program": "dft", "known_error": "In our tests on 39 superconductors it gave 0.3 to 5.5 times the measured transition temperature, and typically 1.3 times, on 20 its λ was typically 1.5 times the value inferred from experiment, and a few metals that hardly superconduct, or don't, got transitions of up to 12 K."}, "notes": ["The mesh of phonons stands for a supercell 13 Å wide. The electrons' smearing of 0.4 eV, with which the phonons were calculated, can hide a weak charge-density wave. For the sums over the Fermi surface, the phonons and their coupling were interpolated onto a much denser mesh.", "In our test, V and two compounds of Ni got three to five times their measured transitions, and other crystals that are rich in V, Cr or Ni may too.", "Our own script gets the gap at 0 K, which is Δ and not 2Δ, from the isotropic transition by Mitrović's fit, the coherence length from that gap, and the penetration depth from λ and the plasma energy, as means over directions for a crystal without defects.", "The remaining notes are on the crystal's structure and ground state.", "A real form can lie above another if it is made at high pressure or temperature. DFT can also misrank two forms, as r²SCAN puts rutile above anatase, and hcp Co above bcc."], "caution": "Some of these results are doubtful; see the notes after them.", "structure": {"cell": {"a": 5.987}, "sites": [["Sc", "4a", 0, 0, 0], ["Ni", "8c", 0.25, 0.25, 0.25], ["Ga", "4b", 0.5, 0.5, 0.5]], "relaxed_in": "r²SCAN", "starting_structure": "a measured one from the Crystallography Open Database"}, "values": {"electron_phonon_coupling_lambda": 0.45, "lambda_by_the_element_that_moves": {"Sc": 0.07, "Ni": 0.31, "Ga": 0.08}, "three_lowest_branches_share_of_lambda_percent": 63, "most_strongly_coupled_share_of_the_zone_that_gives_half_of_lambda_percent": 33, "superconducting_temperature_K": 0.5, "superconducting_temperature_at_other_mu_star_K": {"0.10": 0.98, "0.16": 0.21}, "superconducting_temperature_anisotropic_K": 0.54, "superconducting_temperature_by_mcmillans_formula_K": 0.58, "superconducting_temperature_by_allen_and_dynes_formula_K": 0.59, "superconducting_gap_meV": 0.076, "london_penetration_depth_nm": 44, "coherence_length_nm": 970, "sommerfeld_coefficient_with_phonon_enhancement_mJ_per_K2_per_mol_of_formula_units": 7.9, "states_of_both_spins_at_fermi_level_per_eV_per_atom": 0.58, "plasma_energy_eV": 5.4, "root_mean_square_fermi_speed_1e6_m_per_s": 0.51, "coupling_weighted_logarithmic_mean_phonon_energy_meV": 12, "coupling_weighted_root_mean_square_phonon_energy_meV": 15, "lambda_times_mean_square_phonon_energy_meV2": 110, "phonon_energy_below_which_half_of_lambda_lies_meV": 13, "highest_phonon_energy_meV": 35}, "ground_state": {"method": "r²SCAN", "program": "dft", "energy_above_hull_meV_per_atom": 26, "magnetic_order": "none"}, "notes_on_the_results": {"notes": ["The anisotropic transition temperature is from equations that let the gap vary over the Fermi surface, and follow the density of states away from the Fermi level. At a quarter of that temperature, the middle 90% of the states at the Fermi level have gaps of 0.056 to 0.099 meV, a spread of 55% of their mean. With a transition under 1 K, that spread is unsure, and isn't among the values.", "With an eighth of the points on the mesh for the Fermi surface, λ comes out 1% lower, and the transition within 0.1 K. The full mesh's density of states is within 3% of the converged one. The phonons' own mesh wasn't refined. The phonons were calculated directly at none of the wavevectors that would double the primitive cell, so an instability there could be missed.", "The remaining notes are on the crystal's structure and ground state.", "Another structure of this formula, one from OQMD in space group P6_3/mmc, lies 7 meV per atom below the crystal."]}, "run_times": {"this_property": ["r²SCAN single point (4 atoms, 6×6×6 k-mesh): 4 s on 4 vCPUs (AMD EPYC).", "r²SCAN relaxation, 2 runs (4 atoms, 2 steps): 6 s (9×9×9 k-mesh) and 11 s (16×16×16 k-mesh) on 4 vCPUs (AMD EPYC).", "r²SCAN DFPT electron–phonon coupling with its ground state, Boltzmann resistivity and Eliashberg equations (4 atoms, 9×9×9 k-mesh, 3×3×3 q-mesh, 24×24×24 fine k- and q-mesh): 7.1 min on 16 vCPUs (AMD EPYC).", "Together these used 1.9 vCPU-hours."]}}